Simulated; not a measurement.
{"formula": "GdYV2O8", "space_group": "I-4m2", "property": "phonon spectrum", "method": {"name": "harmonic phonons by finite displacements in r²SCAN", "program": "The DFT code for the forces and phonopy 4.13 for the interpolation, with our own scripts for the force constants and sums", "known_error": "In our tests of r²SCAN on magnetic insulators, mostly with a U, the highest optical frequency at Γ, without any longitudinal shift, was typically 1% from the measured one and at worst 35% (17 crystals), and the entropy, which lacks the spins' part, up to 22% too low (4)."}, "notes": ["The force constants are from frozen waves at 4 distinct wavevectors, on a superlattice that is at least 11 Å across.", "The LO–TO splitting is from Born charges and ε∞ found by perturbation theory with PBEsol+U, on the crystal as relaxed in PBEsol+U, with a U of 2.4 eV on V, so the longitudinal modes and the highest frequency are less sure than the rest.", "The optical frequencies at Γ are without the shift of the longitudinal modes.", "The sums over the modes are given whether or not the crystal survives to each temperature, and leave out anharmonicity, thermal expansion and the spins' part.", "An instability between the calculated wavevectors could be missed, as could a weak one to a uniform strain.", "The Debye temperature is that of a Debye spectrum with the same mean frequency, and can lie far from the usual one, which rests on the sound waves.", "The dispersion's lines are in the reciprocal axes of the conventional cell, and run from Γ up to the wave that doubles the primitive cell. A point with * is interpolated, which is least sure for the lowest branches, and can make a real mode imaginary. At ζ = 0 the longitudinal modes have their shift for that direction.", "Wavevectors q are in the reciprocal axes of the conventional cell.", "The remaining notes are on the crystal's structure and ground state.", "In a wide-gap oxide of Ti, V, Nb, Ta, Mo or W, the gap in r²SCAN is typically 0 to 15% below the measured edge of absorption, by our tests.", "r²SCAN can choose the wrong magnetic order, or give one to a crystal that really has none."], "caution": "The crystal's structure or ground state is in some doubt; see the notes after the results.", "values": {"has_imaginary_modes": false, "highest_frequency_cm-1": 962, "optical_frequencies_at_gamma_cm-1": [90, 125, 125, 139, 157, 157, 177, 188, 188, 222, 245, 245, 257, 260, 260, 266, 309, 309, 346, 381, 387, 387, 447, 455, 486, 790, 790, 815, 827, 840, 840, 893, 910], "highest_longitudinal_frequency_at_gamma_cm-1": 953, "frequencies_at_zone_boundary_cm-1": {"q = (0, 0, 1)": [53, 53, 101, 122, 136, 136, 170, 170, 174, 182, 185, 185, 237, 240, 255, 255, 265, 265, 287, 293, 297, 297, 372, 372, 410, 413, 478, 490, 783, 783, 853, 853, 889, 890, 902, 904], "q = (1/2, 0, 1/2)": [75, 102, 118, 121, 129, 133, 144, 161, 183, 190, 203, 205, 230, 251, 252, 254, 267, 284, 290, 311, 328, 331, 345, 362, 397, 415, 455, 508, 796, 801, 802, 835, 848, 892, 902, 958], "q = (1/2, 1/2, 0)": [82, 95, 118, 136, 138, 147, 162, 165, 167, 172, 185, 201, 221, 227, 254, 254, 257, 260, 302, 306, 335, 335, 341, 342, 428, 431, 462, 474, 808, 809, 831, 833, 885, 891, 909, 915]}, "dispersion_cm-1": {"(ζ, 0, 0)": {"ζ = 0": [0, 0, 0, 90, 125, 126, 139, 157, 158, 177, 188, 219, 222, 245, 245, 257, 260, 266, 294, 309, 309, 346, 381, 387, 387, 447, 455, 486, 790, 815, 827, 840, 840, 893, 910, 926], "ζ = 1/2*": [47, 65, 112, 125, 136, 137, 148, 160, 170, 174, 184, 214, 221, 236, 248, 253, 258, 268, 280, 304, 323, 336, 344, 382, 404, 439, 456, 489, 789, 811, 828, 848, 870, 891, 903, 924], "ζ = 1": [53, 53, 101, 122, 136, 136, 170, 170, 174, 182, 185, 185, 237, 240, 255, 255, 265, 265, 287, 293, 297, 297, 372, 372, 410, 413, 478, 490, 783, 783, 853, 853, 889, 890, 902, 904]}, "(ζ, ζ, 0)": {"ζ = 0": [0, 0, 0, 90, 125, 126, 139, 157, 158, 177, 188, 219, 222, 245, 245, 257, 260, 266, 294, 309, 309, 346, 381, 387, 387, 447, 455, 486, 790, 815, 827, 840, 840, 893, 910, 926], "ζ = 1/4*": [44, 72, 91, 109, 124, 133, 147, 157, 166, 173, 193, 216, 223, 234, 246, 247, 271, 271, 286, 312, 316, 333, 369, 371, 399, 450, 451, 483, 795, 814, 826, 841, 859, 895, 904, 927], "ζ = 1/2": [82, 95, 118, 136, 138, 147, 162, 165, 167, 172, 185, 201, 221, 227, 254, 254, 257, 260, 302, 306, 335, 335, 341, 342, 428, 431, 462, 474, 808, 809, 831, 833, 885, 891, 909, 915]}, "(0, 0, ζ)": {"ζ = 0": [0, 0, 0, 90, 125, 125, 139, 157, 157, 177, 188, 188, 245, 245, 257, 260, 260, 266, 309, 309, 330, 346, 381, 387, 387, 453, 455, 486, 790, 790, 825, 840, 840, 893, 910, 953], "ζ = 1/2*": [66, 66, 95, 95, 111, 138, 138, 153, 192, 197, 206, 206, 218, 254, 254, 272, 276, 290, 290, 319, 319, 323, 347, 347, 387, 416, 458, 517, 798, 798, 809, 833, 833, 892, 903, 961], "ζ = 1": [53, 53, 101, 122, 136, 136, 170, 170, 174, 182, 185, 185, 237, 240, 255, 255, 265, 265, 287, 293, 297, 297, 372, 372, 410, 413, 478, 490, 783, 783, 853, 853, 889, 890, 902, 904]}}, "density_of_states": {"bin_width_cm-1": 50, "percent_of_modes": [0, 4, 14, 13, 8, 13, 9, 6, 4, 5, 1, 0, 0, 0, 0, 4, 8, 5, 5, 1]}, "mean_frequency_cm-1": 384, "mean_frequency_by_element_cm-1": {"Gd": 136, "Y": 178, "V": 431, "O": 429}, "debye_temperature_of_the_mean_frequency_K": 737, "widest_gap_cm-1": 266, "branch_groups": [{"branches": 28, "range_cm-1": [0, 517], "kinetic_energy_percent": {"O": 64, "V": 15, "Gd": 11, "Y": 11}}, {"branches": 8, "range_cm-1": [783, 962], "kinetic_energy_percent": {"O": 76, "V": 23}}], "zero_point_energy_meV_per_atom": 71.5, "vibrational_free_energy_meV_per_atom": {"50 K": 71, "100 K": 70, "200 K": 60, "298 K": 43, "600 K": -43, "1000 K": -213}, "vibrational_entropy_J_per_K_mol_atoms": {"50 K": 1.2, "100 K": 4.9, "200 K": 13.1, "298 K": 19.9, "600 K": 34.4, "1000 K": 46.4}, "isochoric_heat_capacity_J_per_K_mol_atoms": {"50 K": 2.9, "100 K": 8.5, "200 K": 15.1, "298 K": 18.5, "600 K": 22.7, "1000 K": 24.0}, "isochoric_specific_heat_at_298_K_J_per_g_K": 0.467, "mean_on_site_force_constant_N_per_m": {"Gd": 215, "Y": 197, "V": 816, "O": 242}, "rms_displacement_along_one_axis_at_298_K_Å": {"Gd": 0.069, "Y": 0.071, "V": 0.068, "O": 0.097}, "rms_displacement_along_one_axis_at_0_K_Å": {"Gd": 0.031, "Y": 0.036, "V": 0.037, "O": 0.061}, "rms_displacement_by_axis_at_298_K_Å": {"Gd": {"c": 0.064, "perpendicular to c": 0.071}, "Y": {"c": 0.066, "perpendicular to c": 0.073}, "V": {"c": 0.06, "perpendicular to c": 0.071}, "O": {"c": 0.087, "perpendicular to c": 0.101}}}, "structure": {"cell": {"a": 7.173, "c": 6.311}, "sites": [["Gd", "2a", 0, 0, 0], ["Y", "2c", 0, 0.5, 0.25], ["V", "2b", 0, 0, 0.5], ["V", "2d", 0, 0.5, 0.75], ["O", "8i", 0.1843, 0, 0.6713], ["O", "8i", 0.318, 0, 0.0759]], "relaxed_in": "r²SCAN", "starting_structure": "a calculated one from the Materials Project"}, "ground_state": {"method": "r²SCAN", "program": "dft", "energy_above_hull_meV_per_atom": 1, "magnetic_order": "ferromagnetic", "kind_of_order_is_decided_in_this_method": false}, "notes_on_the_results": {"notes": ["The zone's boundary is listed only where a wave doubles the cell. The softest mode there has 40% of its kinetic energy on Gd, 22% on O, 20% on V and 18% on Y, and moves the atoms mostly perpendicular to c.", "The forces are those of its calculated ferromagnetic order at 0 K.", "The remaining notes are on the crystal's structure and ground state.", "The magnetic order is undecided, since the lowest states are too close to rank with confidence."]}, "run_times": {"this_property": ["r²SCAN single point (12 atoms, 128 k-points, spin-polarised): 78 s on 4 vCPUs (Intel Xeon).", "r²SCAN single point, 54 runs (spin-polarised): from 19 s (12 atoms, 128 k-points) to 85 s (24 atoms, 64 k-points) on 16 vCPUs, summing to 43 min.", "PBEsol+U single point, 2 runs (12 atoms, spin-polarised): 11 s (4×4×4 k-mesh) and 48 s (256 k-points) on 4 vCPUs (Intel Xeon).", "PBEsol+U relaxation (12 atoms, 4×4×4 k-mesh, spin-polarised, 6 steps): 63 s on 4 vCPUs (Intel Xeon).", "PBEsol+U single point with band energies, 2 runs (12 atoms, 256 k-points, spin-polarised): 25 s (bands at 9 k-points) and 82 s (bands at 60 k-points) on 4 vCPUs (Intel Xeon).", "PBEsol+U DFPT permittivity and Born charges with their ground state (12 atoms, 5×5×5 k-mesh, further k-points of its own for the field's response, spin-polarised): 20 s on 16 vCPUs (Intel Xeon).", "phonopy, phonon spectrum and thermal properties from given force constants (12 atoms): 10 s on 4 vCPUs (Intel Xeon).", "phonopy, phonon density of states from given force constants (12 atoms): 5 s on 4 vCPUs (Intel Xeon).", "phonopy, phonon dispersion from given force constants (12 atoms): 1 s on 4 vCPUs (Intel Xeon).", "Together these used 12 vCPU-hours."]}}